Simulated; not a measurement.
{"formula": "C13H9ClO2", "space_group": "P-1", "property": "spin–orbit splittings at the band edges", "method": {"name": "r²SCAN with spin–orbit coupling", "program": "dft", "known_error": "In our tests on 11 semiconductors with no atom heavier than tellurium, r²SCAN's split-off energies were typically 5% under the measured ones (in Carrier and Wei, arXiv:cond-mat/0403409), while its gaps are usually too narrow, and its spin splittings have had only one test against measurement (Sakano et al., arXiv:1205.3005)."}, "notes": ["The bands, and so the gap, were made self-consistent with spin–orbit coupling, with no atom moved.", "The crystal has an inversion, which with time reversal keeps every level twofold, so no band's spins are split.", "Coordinates of k are in the reciprocal axes of the conventional cell.", "The remaining notes are on the crystal's structure and ground state.", "In a crystal of molecules, the gap in r²SCAN+rVV10 was typically 35 to 45% narrower than by G₀W₀ in our tests."], "values": {"r²SCAN_gap_without_the_coupling_eV": 3.61, "r²SCAN_gap_with_the_coupling_eV": 3.61, "valence_top_at": "near k = (0.46, 0.17, 0.08)", "conduction_bottom_at": "zone-boundary point k = (0.5, 0.5, −0.5)", "valence_spin_splitting_meV": 0, "valence_spin_splitting_coefficient_α_eV_Å": 0, "conduction_spin_splitting_meV": 0, "conduction_spin_splitting_coefficient_α_eV_Å": 0}, "structure": {"cell": {"a": 5.936, "b": 8.275, "c": 11.254, "alpha": 108.43, "beta": 103.12, "gamma": 92.93}, "sites": [["C", "2i", 0.0064, 0.4869, 0.3446], ["C", "2i", 0.0561, 0.6989, 0.6853], ["C", "2i", 0.0844, 0.2316, 0.651], ["C", "2i", 0.1569, 0.4057, 0.6831], ["C", "2i", 0.149, 0.8354, 0.4078], ["C", "2i", 0.2405, 0.0309, 0.8981], ["C", "2i", 0.2409, 0.5542, 0.402], ["C", "2i", 0.3125, 0.7279, 0.4337], ["C", "2i", 0.3384, 0.2005, 0.9649], ["C", "2i", 0.3544, 0.9295, 0.8126], ["C", "2i", 0.3529, 0.8349, 0.1416], ["C", "2i", 0.4452, 0.0059, 0.2096], ["C", "2i", 0.4581, 0.7308, 0.0526], ["H", "2i", 0.0842, 0.9773, 0.9137], ["H", "2i", 0.2099, 0.1473, 0.6719], ["H", "2i", 0.2013, 0.9715, 0.4315], ["H", "2i", 0.1951, 0.7824, 0.1567], ["H", "2i", 0.3387, 0.4581, 0.7285], ["H", "2i", 0.3638, 0.4665, 0.4186], ["H", "2i", 0.3599, 0.0897, 0.2757], ["H", "2i", 0.381, 0.5998, -0.0036], ["H", "2i", 0.4954, 0.7785, 0.4776], ["O", "2i", 0.0739, 0.2062, 0.3474], ["O", "2i", 0.2813, 0.7542, 0.756], ["Cl", "2i", 0.207, 0.3291, 0.0777]], "relaxed_in": "r²SCAN+rVV10", "starting_structure": "a measured one from the Crystallography Open Database"}, "ground_state": {"method": "r²SCAN+rVV10", "program": "dft", "energy_above_hull_meV_per_atom": 224, "magnetic_order": "none"}, "notes_on_the_results": {"notes": ["Without the coupling, neither edge is a threefold level that lies clear of the other bands, so no split-off energy is given.", "The remaining notes are on the crystal's structure and ground state.", "Its volume ends 8% smaller than in the measured structure from which it began. The calculation leaves out thermal and zero-point expansion."]}, "run_times": {"this_property": ["r²SCAN single point, 2 runs (50 atoms): 4 s (24 k-points) and 27 s (84 k-points) on 16 vCPUs.", "r²SCAN single point with band energies, 3 runs (50 atoms, 24 k-points): from 9 s (bands at 126 k-points) to 12 s (bands at 76 k-points) on 16 vCPUs (AMD EPYC), summing to 30 s.", "r²SCAN+SOC single point with band energies (50 atoms, 24 k-points, with a search for the band edges over many further k-points): 14 s on 16 vCPUs (AMD EPYC).", "Together these used 20 vCPU-minutes."]}}